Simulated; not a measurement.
{"formula": "Ba8Rh3S", "space_group": "R-3m", "property": "Bader charges", "method": {"name": "r²SCAN+rVV10, with Bader's analysis of the density", "program": "our DFT code", "known_error": "In our tests on over 100 crystals, our DFT code's and VASP's mean charges of an element differed by 0.01 e in the median, and by about 0.3 e at most, in perchlorates, where our DFT code's match a calculation with all the electrons."}, "notes": ["Sites are numbered by element in the order of the structure's list, and are given only where an element's atoms differ by 0.05 e or more.", "A Bader charge is not an oxidation state: in a salt it's usually smaller, and in an alloy it also counts how the atoms share the space.", "Our own script averages the atoms' charges, and gives any maximum of the density on a bond between two like atoms of a non-metal or metalloid to those atoms.", "Electrons between the atoms, as in an electride, count as an atom's unless the density has a maximum there.", "The remaining notes are on the crystal's structure and ground state.", "r²SCAN+rVV10 can give a metal moments that are too large, or that the real one lacks, and can choose the wrong order."], "values": {"mean_charges_e": {"Ba": 0.87, "Rh": -1.74, "S": -1.47}, "charges_of_unlike_sites_e": {"Ba1": 0.79, "Ba2": 0.9}, "mean_basin_volumes_Å3": {"Ba": 43.3, "Rh": 41.1, "S": 35.7}, "electrons_outside_the_atoms_per_formula_unit": 0.28}, "structure": {"cell": {"a": 9.02, "c": 21.919}, "sites": [["Ba", "6c", 0, 0, 0.2443], ["Ba", "18h", 0.1616, 0.8384, 0.0938], ["Rh", "9d", 0.5, 0, 0.5], ["S", "3b", 0, 0, 0.5]], "relaxed_in": "r²SCAN+rVV10", "starting_structure": "a calculated one from the Alexandria database"}, "ground_state": {"method": "r²SCAN+rVV10", "program": "our DFT code", "energy_above_hull_meV_per_atom": 39, "magnetic_order": "ferromagnetic", "kind_of_order_is_decided_in_this_method": false}, "notes_on_the_results": {"notes": ["The density has maxima away from the nuclei, whose 0.28 electrons per formula unit belong to no atom."]}, "run_times": {"this_property": ["Our DFT code, r²SCAN+rVV10 single point with Bader charges (12 atoms, 6×6×6 k-mesh, spin-polarised): 74 s on 16 vCPUs (AMD EPYC)."]}}